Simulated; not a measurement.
{"formula": "K2PdWS4", "space_group": "Fddd", "property": "relaxed structure and formation energy", "method": {"name": "r²SCAN+rVV10", "program": "dft"}, "notes": ["A learned potential took the relaxation's first steps, and DFT finished it. No distortion of lower symmetry was looked for, except any that an order of spins or orbitals brings, so the crystal may be unstable against one.", "The values with spin–orbit coupling rest on a further run, with no atom moved. All the others leave it out.", "The hull is built from a list of measured and predicted phases of these elements, in the same method. Most of those were relaxed by a learned potential and then loosely by DFT, which in a few left the potential's cell as it was.", "In our tests the cohesive energies of 22 transition metals missed by 0.4 eV per atom on average, and a compound carries its elements' errors in proportion.", "Our list of phases has no other structure of this formula, so none was compared."], "caution": "Some of these results are doubtful; see the notes after them.", "structure": {"origin_choice": 2, "cell": {"a": 5.555, "b": 12.818, "c": 22.887}, "sites": [["K", "16g", 0.125, 0.125, 0.3027], ["Pd", "8a", 0.125, 0.125, 0.125], ["W", "8b", 0.125, 0.125, 0.625], ["S", "32h", 0.0981, 0.271, 0.8183]], "relaxed_in": "r²SCAN+rVV10", "before_relaxation": {"source": "a calculated one from the Alexandria database", "space_group": "Fddd", "origin_choice": 2, "cell": {"a": 5.621, "b": 13.179, "c": 23.484}, "sites": [["K", "16g", 0.125, 0.125, 0.3038], ["Pd", "8a", 0.125, 0.125, 0.125], ["W", "8b", 0.125, 0.125, 0.625], ["S", "32h", 0.0966, 0.2734, 0.8191]]}}, "values": {"formation_energy_eV_per_atom": -0.982, "energy_above_hull_meV_per_atom": 40, "cohesive_energy_eV_per_atom": 4.36, "band_gap_eV": 0.99, "gap_is_direct": false, "least_direct_gap_eV": 1.34, "density_g_per_cm3": 4.05, "volume_Å3_per_atom": 25.46, "magnetic_order": "none", "formation_energy_with_spin_orbit_eV_per_atom": -0.973, "band_gap_with_spin_orbit_eV": 0.99, "least_direct_gap_with_spin_orbit_eV": 1.31, "dimensions_of_bonding": 3, "is_polar": false, "nearest_neighbours_Å": {"W–S": 2.24, "Pd–S": 2.41, "K–S": 3.25}, "neighbours": {"K": "8 S at 3.25 to 3.50 Å", "Pd": "4 S at 2.41 Å and 2 W at 2.78 Å [PdS₄ tetrahedron, angles 101 to 115°]", "W": "4 S at 2.24 Å and 2 Pd at 2.78 Å [WS₄ tetrahedron]", "S": "1 W at 2.24 Å, 1 Pd at 2.41 Å (W–S–Pd 73°) and 4 K at 3.25 to 3.50 Å"}, "shortest_distances_of_other_pairs_Å": {"K–Pd": 3.86, "K–W": 3.86}, "lowest_mixture_of_other_formulas": [{"formula": "K2PdS2", "space_group": "Immm", "share_of_atoms": 0.625, "formation_energy_eV_per_atom": -1.085, "structure_is_from": "the Materials Project"}, {"formula": "WS2", "space_group": "P6_3/mmc", "share_of_atoms": 0.375, "formation_energy_eV_per_atom": -0.916, "structure_is_from": "the Materials Project"}], "energy_above_that_mixture_meV_per_atom": 40}, "notes_on_the_results": {"notes": ["Through its 4 S, Pd shares edges with 2 W. Through its 4 S, W shares edges with 2 Pd. That count leaves out K.", "The formation energy is relative to bcc K, fcc Pd (ferromagnetic in r²SCAN+rVV10, unlike the real metal; the moments lower that metal by about 10 meV per Pd atom), bcc W and orthorhombic S₈.", "No moments survive from a start with parallel spins.", "The band gap is indirect, from a point near k = (0.57, 0, 0) to Γ. The least direct gap lies at a point near k = (0.47, 0, 0). Here k is in the reciprocal axes of the conventional cell.", "At its size, the gap in r²SCAN+rVV10 is typically 20 to 40% too narrow, by our tests, and can be under half the real one."], "on_the_method": {"known_error": "On compounds with a large volume per atom in our tests, it missed measured formation enthalpies by 0.06 eV per atom and volumes by 1.7% on average. Its competing phases and elements may have used any of our builds. Put on one zero, their energies agreed within 0.13 meV per atom in nine of ten, but about one magnetic run in fifty ended in another state."}}, "run_times": {"relaxation_and_ground_state": ["The learned potential PET-MAD, first guess at the structure, which DFT may not use (16 atoms): 11 s on 4 vCPUs (AMD EPYC).", "r²SCAN+rVV10 single point, 2 runs (16 atoms): 12 s (48 k-points) and 30 s (20 k-points, spin-polarised) on 4 vCPUs (Intel Xeon).", "r²SCAN+rVV10 single point (16 atoms, 160 k-points): 10 s on 16 vCPUs (Intel Xeon).", "r²SCAN+rVV10 relaxation (16 atoms, 20 k-points, 6 steps): 8 s on 16 vCPUs (AMD EPYC).", "r²SCAN+rVV10 single point with band energies, 3 runs (16 atoms, 81 k-points): from 10 s (bands at 16 k-points) to 22 s (bands at 10 k-points) on 16 vCPUs (Intel Xeon), summing to 46 s.", "r²SCAN+rVV10+SOC single point with band energies (16 atoms, 48 k-points, bands at 12 k-points): 20 s on 16 vCPUs (Intel Xeon).", "Together these used 26 vCPU-minutes."]}}